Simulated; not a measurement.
{"series": "Interstitial H, in a stack of amorphous Al₂O₃ between Ru(0001) electrodes, by its depth", "what_changes": "its depth", "about": "These values are gathered from the members' own records, and the series may have further members that aren't given here. A pair of members is compared in the methods that have both. The methods disagree on it if two put it in opposite orders, each by more than any stated margin, and it's otherwise too close to tell if one is within that margin. Signs are counted likewise. A percentage is null where the mean size is within the margin. Agreement between methods doesn't show that they're right.", "quantities": [{"quantity": "the formation energy at the electrode's Fermi level, with atoms from their elements, in eV"}, {"quantity": "the shift of the electron barrier at the nearer interface, in eV", "methods_and_checks": ["Plane-wave PAW DFT, with waves that fade out about a cutoff of 510 eV and end at 561, a shifted 2×2×1 k-mesh and 0.2 eV of Gaussian smearing, extrapolated to none. The meta-GGA r²SCAN relaxed all the atoms, and so did the screened hybrid HSE06 for a defect that was put over 3.5 Å into the oxide. The other values, with the meta-GGA LAK's and the GGA PBEsol's, are single points on r²SCAN's structures. Each functional's last run had a search for lower electronic states, and a free spin unless a note says otherwise. A hybrid gives the oxide the widest gap of these, and is the least suited to the metal. Against 10 measured barriers for electrons, in stacks with stoichiometric interfaces, HSE06 was 1.34 eV off on average (42% of their size), mostly too low. That failed our check, as it did no better between like cases than predicting no change. Against 8 measured barriers for electrons, in stacks with oxidised interfaces, HSE06 was 0.80 eV off on average (25% of their size), mostly too low. That failed our check, as it did no better between like cases than predicting no change. A defect's shift of the barrier had the measured sign in 9 of 9 cases in HSE06, as a median over sites, though 7 of those medians were under 0.1 eV. No formation energy or size of a shift was checked. The members also differ in their sites' own bonding. The cell is neutral, so any charge on the defect comes from the electrodes, whose Fermi level sets it. Every value is for this cell's 10.5 × 10¹³ defects per cm², with no correction to a lone defect. Inside the oxide that density favours smaller charges, lowers a positive defect's levels and raises a negative one's. No value has vibrations or temperature. "], "members": [{"member": "3.1 Å inside the electrode from interface 1", "note": "With a free spin HSE06 makes a false magnet of this electrode (0.30 μB on its average atom), so its values here have no spin.", "HSE06": 0.01, "LAK": 0.01, "r²SCAN": 0.01, "PBEsol": 0.01}, {"member": "1.1 Å from the electrode's outer plane at interface 1", "note": "With a free spin HSE06 makes a false magnet of this electrode (0.30 μB on its average atom), so its values here have no spin.", "HSE06": 0.02, "LAK": 0.01, "r²SCAN": 0.0, "PBEsol": 0.0}, {"member": "3.4 Å from the electrode's outer plane at interface 1, in the amorphous Al₂O₃", "note": "With a free spin HSE06 makes a false magnet of this electrode (0.30 μB on its average atom), so its values here have no spin.", "HSE06": -0.97, "LAK": -1.02, "r²SCAN": -1.0}], "agreement": {"margin": 0.02, "all methods": {"on_each_member's_sign": {"agree": 1, "disagree": 0, "too_close_to_tell": 2}, "on_each_pair's_order": {"agree": 2, "disagree": 0, "too_close_to_tell": 1}}, "LAK against HSE06": {"on_each_member's_sign": {"agree": 1, "disagree": 0, "too_close_to_tell": 2}, "on_each_pair's_order": {"agree": 2, "disagree": 0, "too_close_to_tell": 1}, "mean_difference": -0.02, "mean_absolute_difference_as_percent_of_the_mean_size": 6.0, "mean_absolute_difference_in_changes_between_members_as_percent_of_their_mean_size": 5.1}, "r²SCAN against HSE06": {"on_each_member's_sign": {"agree": 1, "disagree": 0, "too_close_to_tell": 2}, "on_each_pair's_order": {"agree": 2, "disagree": 0, "too_close_to_tell": 1}, "mean_difference": -0.0167, "mean_absolute_difference_as_percent_of_the_mean_size": 5.0, "mean_absolute_difference_in_changes_between_members_as_percent_of_their_mean_size": 3.0}, "PBEsol against HSE06": {"on_each_member's_sign": {"agree": 0, "disagree": 0, "too_close_to_tell": 2}, "on_each_pair's_order": {"agree": 0, "disagree": 0, "too_close_to_tell": 1}, "mean_difference": -0.01, "mean_absolute_difference_as_percent_of_the_mean_size": null, "mean_absolute_difference_in_changes_between_members_as_percent_of_their_mean_size": null}}}]}